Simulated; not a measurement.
{"title": "Selective deposition: MoO₂Cl₂ [dichlorodioxomolybdenum] on a layer of the inhibitor pyrrole on bare TiN(100)", "layer": {"each_molecule_binds_by": "pyrrole → C₄H₄N* + ½ H₂", "molecules_in_the_full_cell": 7, "molecules_per_nm2": 3.9, "note": "The layer is taken as given here, whether or not it would form and last at a process's temperature."}, "notation": "A star marks what is bound to the surface, and an inhibitor's group is written as its formula in square brackets.", "series": [{"series": "Selective deposition: MoO₂Cl₂ [dichlorodioxomolybdenum] on a layer of pyrrole on each surface", "what_changes": "the surface"}, {"series": "Selective deposition: each precursor on a layer of pyrrole on bare TiN(100)", "what_changes": "the precursor"}, {"series": "Selective deposition: MoO₂Cl₂ [dichlorodioxomolybdenum] on a layer of each inhibitor on bare TiN(100)", "what_changes": "the inhibitor"}], "method": {"slab": "The slab was cut from the bulk crystal, with 4 atomic layers. The lowest 2 are held at the bulk's places. Its pattern was then repeated in a wider cell. Learned potentials proposed the layer's packing. For this record DFT relaxed all but the 80 held atoms of the slab's 223 (Ti₈₀C₂₈H₂₈N₈₇), in a periodic cell of 13.36 by 13.36 Å at 90° (1.78 nm²) that is 25 Å high. Those atoms and that height are the full layer's.", "dft": "Plane-wave PAW DFT, with a cutoff of 540 eV (around which the plane waves fade out), a 2×2 mesh of k-points shifted from Γ by 0.5 and 0.5 of a step, Gaussian smearing of 0.2 eV and a dipole correction. Each gas is one molecule in a box, at the same cutoff. Structures were converged on r²SCAN+rVV10's own forces, to 0.05 eV/Å, or at worst 0.1, unless a doubt says otherwise, by our optimiser, in which a learned potential only chooses the next point. Each energy is then a single point with a search for lower electronic states, magnetic ones included. The values in optB88-vdW and rev-vdW-DF2 are such single points on r²SCAN+rVV10's structures, and not those methods' own minima or saddles.", "search": "The structures were proposed by the potential PET-MAD (PET-MAD-S 1.6, learned from r²SCAN without spin), with D3(BJ) added. For binding, the whole precursor was dropped on the layer from up to 24 starts, and the lowest were briefly annealed with the layer. A reaction's own start counts as bound too, unless the potential's way in to it has a hump that would hinder it. A lower start behind such a hump is noted, or listed as a reaction if it binds by over 1.8 eV. Each search's energies count from the lowest, in DFT, of a few forms of the layer alone, among them any lower one that it had itself made. These reactions were searched, unless a note says otherwise: the sort that is fastest on the clean face and up to two others, at the roomiest places that the layer leaves, and the likeliest of a few sorts of attack on the inhibitor. For each, the precursor was lowered into the layer from up to 24 starts, held with its bonds half made, and annealed. The lowest structures were climbed to saddles, or scanned along those bonds. Where the top was low, the precursor was also drawn back out by stages, to look for a higher point on its way in. DFT then converged the best path's top and its products, but didn't follow the path between them. A saddle has a negative curvature in DFT along the reacting bonds, and may have soft unstable motions besides. Where none was reached, the top is a structure that springs held, without the springs' energy, which can lie above or below the true saddle. Where the way in has a top too, the values are for the one whose free energy at 500 K is estimated to be higher, and each rate takes whichever is higher by its own method and temperature. A second learned potential also annealed some of the best structures, and its structure is used where DFT found that clearly lower. A lower pose or path, or another reaction altogether, may exist.", "states": "All of these are r²SCAN+rVV10's, unless a key names another method. An atom's number is its place in the cell, and a bonded neighbour is any atom within about 1.3 times the sum of the covalent radii, which at a saddle can be a mere contact. Energies count from the surface before the step, with any arriving gas far away. Atoms' moments are Hirshfeld's. The dipole is the whole cell's, and is positive where its positive end is on top. The room above a site is the mean distance to the inhibitors' nearest heavy atom from points 1.5, 3 and 4.5 Å above it, each counted up to 6 Å. Positions are those of the precursor and the atoms that hold it, with the vacuum along +z.", "rates": "Rates are by transition-state theory, from each named method's energies on r²SCAN+rVV10's structures, with a value for each temperature. The spread is the range of the methods' logarithms. rev-vdW-DF2 and optB88-vdW are close kin, so their agreement shows little. Gases are ideal, with their translation, rigid rotation, symmetry number and spin. Estimated vibrations come from a rule of ours, which turns a gas's rigid motions into soft vibrations and is fitted to calculated ones, so their prefactors are only typical ones. On 919 calculated states, most of them outside that fit, it misses the free energy's thermal part by 12% on average (about 13-fold in a rate at 280 °C), and by far more with bulky ligands, so it's shifted to match a like calculated state where there is one. Every site is taken to cover 0.2 nm², to match the calculated one, to ignore its neighbours and to trap each molecule that strikes it while it's empty. Desorption follows from that by detailed balance. “At once” marks a constant over kT/h, about 10¹³ s⁻¹, where this theory fails and no spread is given. A reaction's rate is how fast an unreacted site is converted for good, if that were its only reaction. A product can fall back until its by-product leaves, or until a further step uses it up, which is assumed to take a second. Only the time that a site spends unreacted is counted, so a rate can exceed that step's. The rate includes the wait for a molecule, so it can't exceed the collisions, and methods that all reach that limit may still differ on the barrier. Tunnelling, other conformers and a weakly bound molecule's free gliding are left out, so the spread isn't the whole error. These are single steps on an ideal face, and not rates of growth."}, "known_errors": ["This method's transition states missed our check against measurements: r²SCAN+rVV10 put 18 of 19, mostly of small molecules on silicon and metals, lower against the gas than experiments do, and was off by 0.38 eV on average (76% of their mean size, or 3.7 decades in a rate at 250 °C), and rev-vdW-DF2 by 0.30 eV (59%). A second check judged r²SCAN+rVV10's mean errors by pass marks that we fixed beforehand. Its measurements are mostly of small molecules, and its desorptions mostly of weakly bound ones, near 200 K. The 55 free-energy barriers to desorption from metals were 22% off, mostly too high, which passes, but is no better than guessing one value for all (rev-vdW-DF2 was 30% off, mostly too low, and misses). Without Au and Ag r²SCAN+rVV10's error is 32%, which would miss. The 31 on bare oxides and graphite were 18% off, which passes (rev-vdW-DF2 was 29% off, and misses). The 20 prefactors of desorption were 1.5 decades off, mostly too high, which only just passes, but is no better than guessing one value for all. The 16 free-energy barriers to a first reaction on metals were 26% off, mostly too low, which misses (rev-vdW-DF2 was 26% off, mostly too low, and misses). The 14 free-energy barriers to a layer's decomposition on metals were 51% off, mostly too high, which misses, and is no better than guessing one value for all (rev-vdW-DF2 was 50% off, and misses). The worst was four times too high, in a perfect layer that left its fragments no free site, and 3 more layers gave no value. The 10 chances that a precursor reacts at a collision were 4.2 decades off, too high in 8, which misses, and is no better than guessing one value for all (rev-vdW-DF2 was 4.0 decades off, too high in 8, and misses). About half of those references are our estimates from the dose that saturates a face, whereas the calculation is for its best site. The 12 chances that H₂ or CH₄ reacts at a collision with a metal were 1.6 decades off, too high in 12, which passes (rev-vdW-DF2 was 1.0 decades off, too high in 10, and passes). The 43 full layers' densities were 27% off, which misses. On metals the outcome was right for 42 of 43 molecules that react on heating, and 18 of 27 that leave whole, which misses. Another 5 of its slowest cases hadn't ended. No rate was checked for a precursor of Mo, Ru or Hf, on a native oxide, or for any precursor on a layer.", "The layer is one packing in a small periodic cell, on an ideal slab, and a missing molecule repeats in every cell. A real layer has a range of gaps, and boundaries and dirt, and can spread aside to make room. A co-reactant can also change it, as by hydrolysing a silane's remaining ligands. So these numbers don't say whether a real film grows. No barrier in a layer has been checked against a measurement.", "Forty cases on layers were searched again, from another seed and with twice the effort. In r²SCAN+rVV10, 76 bound states moved by 0.06 eV on average (5% of the binding), and three were lower by 0.2 to 0.9 eV. 126 reactions' tops moved by 0.15 eV (13% of their mean distance from the gas's level): 12 were lower by 0.2 to 1.3 eV, and 14 higher by 0.2 to 1.0. So the fastest rate at 250 °C moved over a hundredfold on 17 of 75 faces. Both searches share their potentials and their rules for sites, and can miss the same path.", "Outside the rates, energies are electronic ones, extrapolated to no smearing, with no zero-point, thermal or entropy terms and no spin–orbit coupling. They hold for this slab and coverage, and the slab's size wasn't varied for this case.", "These are calculated steps on ideal slabs, and no forecast of whether or where a film grows, even where the methods agree. A rule that we built on such steps called 22 of 50 published cases of selective deposition rightly (44%), where always saying “no selectivity” gets 25."], "on_the_full_layer": {"the_layer_alone": {"room_above_the_roomiest_site_Å": 2.6, "work_function_eV": 4.45, "dipole_e_Å": -1.92}, "binding": {"doubts": ["Some of these results are doubtful; see the notes after them."], "value": {"quantity": "adsorption energy of the whole precursor, which is negative where it binds", "eV": {"r²SCAN+rVV10": -2.4, "optB88-vdW": -1.97, "rev-vdW-DF2": -1.62}, "agreement": "The slab's 3 methods with dispersion agree on the sign, and span 0.78 eV, or 32% of r²SCAN+rVV10's value."}, "held_by": "bonding of its O to the face's Ti, bonding of its Cl to the face's Ti and bonding of its Mo to an inhibitor's C", "shortest_distances_Å": {"its Cl to the face's Ti": 2.5, "its O to the face's Ti": 1.9}, "height_of_its_Mo_above_the_undisturbed_layer's_highest_heavy_atom_Å": -1.3, "bader_charge_of_the_bound_molecule_e": -1.2, "notes_on_the_results": {"doubts": ["The search moved inhibitors by up to 1.8 Å across the face, and the energies include that. No barrier to those moves was calculated, so the layer may block more than this shows."]}}, "reactions": [{"sort": "scission of its Mo–Cl bond", "equation": "MoO₂Cl₂ → MoO₂Cl* + Cl*", "outcome": "Its products didn't keep their bonds as DFT relaxed them."}, {"sort": "an attack at the N that anchors the inhibitor, with a ligand going to the face's Ti", "equation": "[C₄H₄N]* + MoO₂Cl₂ → Cl* + [C₄H₄N]MoO₂Cl*", "outcome": "DFT converged a saddle, which in the learned potential leads from the whole precursor to the products. On the way in between the inhibitors, the potential found no hump that lay above both its own top of the reaction and a level 1.1 eV under the gas.", "doubts": ["Some of these results are doubtful; see the notes after them."], "values": [{"quantity": "energy of the saddle, from the layer and the gas apart", "eV": {"r²SCAN+rVV10": -1.46, "optB88-vdW": -1.32, "rev-vdW-DF2": -0.99}, "agreement": "The slab's 3 methods with dispersion agree on the sign, and span 0.47 eV, or 32% of r²SCAN+rVV10's value."}, {"quantity": "barrier, from the bound precursor to the saddle", "eV": {"r²SCAN+rVV10": 0.95, "optB88-vdW": 0.65, "rev-vdW-DF2": 0.63}, "agreement": "The slab's 3 methods with dispersion span 0.32 eV, or 34% of r²SCAN+rVV10's value."}, {"quantity": "reaction energy with all the products on the surface, from the layer and the gas apart", "eV": {"r²SCAN+rVV10": -1.93, "optB88-vdW": -1.73, "rev-vdW-DF2": -1.4}, "agreement": "The slab's 3 methods with dispersion agree on the sign, and span 0.53 eV, or 27% of r²SCAN+rVV10's value."}], "states": [{"state": "the reaction's top", "energy_eV": -1.46, "lengths_Å": {"Mo224–N200": 2.03, "Cl227–Ti131": 2.31, "Mo224–Cl227": 3.53}, "height_of_its_Mo_above_the_undisturbed_layer's_highest_heavy_atom_Å": -0.8, "bonded_neighbours_Å": {"Ti131": "N149 2.11, N155 2.12, N154 2.12, N148 2.14, N111 2.20, Cl227 2.31", "N200": "C201 1.37, C199 1.40, Mo224 2.03", "Mo224": "O225 1.67, O226 1.79, N200 2.03, Cl228 2.27", "Cl227": "Ti131 2.31"}, "bader_charges_e": {"Ti131": 1.97, "N200": -1.31, "Mo224": 2.33, "Cl227": -0.62}, "moments_muB": {"cell": 0.95, "Ti131": 0.0, "N200": 0.02, "Mo224": 0.68, "Cl227": 0.0}, "work_function_eV": 4.84, "dipole_e_Å": -2.31}, {"state": "the products on the surface", "energy_eV": -1.93, "lengths_Å": {"Mo224–N200": 2.11, "Cl227–Ti131": 2.28, "Mo224–Cl227": 4.4}, "height_of_its_Mo_above_the_undisturbed_layer's_highest_heavy_atom_Å": -0.5, "bonded_neighbours_Å": {"Ti131": "N155 2.11, N154 2.12, N149 2.13, N148 2.13, N111 2.21, Cl227 2.28", "N200": "C199 1.35, C201 1.38, Mo224 2.11", "Mo224": "O225 1.66, O226 1.88, N200 2.11, Cl228 2.31, C183 2.44", "Cl227": "Ti131 2.28"}, "bader_charges_e": {"Ti131": 1.98, "N200": -1.3, "Mo224": 2.29, "Cl227": -0.61}, "moments_muB": {"cell": 0.87, "Ti131": 0.0, "N200": 0.01, "Mo224": 0.76, "Cl227": 0.0}, "work_function_eV": 4.7, "dipole_e_Å": -2.18}], "positions_Å": {"the reaction's top": "N111 8.02 10.69 10.27; Ti123 12.01 9.35 12.43; Ti131 8.04 10.65 12.46; N148 6.01 11.35 12.38; N149 8.67 12.66 12.30; N154 7.35 8.65 12.27; N155 10.05 10.02 12.24; C199 10.72 5.59 14.96; N200 10.20 6.83 15.35; C201 8.88 6.65 15.67; Mo224 11.31 8.45 15.88; O225 10.44 9.45 16.91; O226 11.93 9.15 14.36; Cl227 8.47 10.16 14.68; Cl228 12.75 7.36 17.25"}, "notes_on_the_results": {"doubts": ["The single point of the reaction's top lies 0.18 eV below the run that made its structure, so the two are probably in different electronic states.", "Bonds that the equation doesn't show have changed in the reaction's top (Ti137–N200 parted), and its energy includes that.", "Bonds that the equation doesn't show have changed in the products on the surface (Ti137–N200 parted), and its energy includes that."]}}], "rates": {"celsius": [250, 400, 550], "gas_pressure_Pa": 10, "log10_collisions_with_a_site_per_second": [4.2, 4.2, 4.1], "the_whole_molecule": {"vibrations": "estimated", "entropy_of_adsorption_J_per_mol_K_at_400_C_and_1_bar": -214, "desorption": {"log10_prefactor_per_second_at_400_C": 19.1, "arrhenius_activation_energy_eV_at_400_C": {"r²SCAN+rVV10": 2.33, "rev-vdW-DF2": 1.55, "optB88-vdW": 1.9}, "log10_rate_constant_per_second": {"r²SCAN+rVV10": [-3.4, 1.7, 4.8], "rev-vdW-DF2": [4.2, 7.5, 9.6], "optB88-vdW": [0.8, 4.9, 7.5], "spread": [7.6, 5.8, 4.8]}}, "log10_share_of_sites_taken_if_it_did_not_react": {"r²SCAN+rVV10": [0.0, 0.0, -0.8], "rev-vdW-DF2": [-0.3, -3.4, -5.5], "optB88-vdW": [0.0, -0.8, -3.4], "spread": [0.3, 3.4, 4.7]}}, "reactions": [{"equation": "[C₄H₄N]* + MoO₂Cl₂ → Cl* + [C₄H₄N]MoO₂Cl*, where the inhibitor's group is in square brackets", "note": "By r²SCAN+rVV10 at 250 °C its product mostly falls back, so its rate rests on the assumed further step, and would be higher if that is quicker.", "vibrations": "estimated", "over_its_transition_state_from_the_bound_molecule": {"log10_prefactor_per_second_at_400_C": 13.2, "arrhenius_activation_energy_eV_at_400_C": {"r²SCAN+rVV10": 1.0, "rev-vdW-DF2": 0.69, "optB88-vdW": 0.71}, "log10_rate_constant_per_second": {"r²SCAN+rVV10": [3.6, 5.7, 7.1], "rev-vdW-DF2": [6.6, 8.1, 9.0], "optB88-vdW": [6.4, 7.9, 8.9], "spread": [3.0, 2.4, 1.9]}}, "log10_reverse_rate_constant_per_second": {"r²SCAN+rVV10": [8.1, 9.3, 10.0], "rev-vdW-DF2": [8.8, 9.8, 10.4], "optB88-vdW": [8.7, 9.7, 10.4], "spread": [0.7, 0.5, 0.4]}, "log10_rate_of_first_reaching_its_product_per_site_per_second": {"r²SCAN+rVV10": [3.5, 4.1, 4.1], "rev-vdW-DF2": [4.2, 4.1, 3.4], "optB88-vdW": [4.2, 4.2, 4.1], "spread": [0.7, 0.1, 0.7]}, "log10_rate_per_site_per_second": {"r²SCAN+rVV10": [-4.6, -3.6, -3.7], "rev-vdW-DF2": [-2.4, -5.0, -6.9], "optB88-vdW": [-2.3, -2.6, -4.8], "spread": [2.3, 2.4, 3.2]}}]}}, "on_the_layer_with_one_molecule_missing": {"the_layer_alone": {"room_above_the_roomiest_site_Å": 3.3, "work_function_eV": 4.41, "dipole_e_Å": -1.87}, "binding": {"value": {"quantity": "adsorption energy of the whole precursor, which is negative where it binds", "eV": {"r²SCAN+rVV10": -3.75, "optB88-vdW": -3.32, "rev-vdW-DF2": -3.08}, "agreement": "The slab's 3 methods with dispersion agree on the sign, and span 0.67 eV, or 18% of r²SCAN+rVV10's value."}, "held_by": "bonding of its O to the face's Ti, bonding of its Mo to an inhibitor's N and bonding of its Cl to the face's Ti", "shortest_distances_Å": {"its Cl to the face's Ti": 2.52, "its Mo to an inhibitor's N": 2.15, "its O to the face's Ti": 1.84}, "height_of_its_Mo_above_the_undisturbed_layer's_highest_heavy_atom_Å": -1.5, "bader_charge_of_the_bound_molecule_e": -0.7}, "reactions": [{"sort": "scission of its Mo–Cl bond", "equation": "MoO₂Cl₂ → MoO₂Cl* + Cl*", "outcome": "Its products didn't keep their bonds as DFT relaxed them."}, {"sort": "an attack at the N that anchors the inhibitor, with a ligand going to the face's Ti", "equation": "[C₄H₄N]* + MoO₂Cl₂ → Cl* + [C₄H₄N]MoO₂Cl*"}], "note_on_the_rates": "The bound precursor hardly leaves at these temperatures, so its metal is taken up however slowly it then reacts.", "rates": {"celsius": [250, 400, 550], "gas_pressure_Pa": 10, "log10_collisions_with_a_site_per_second": [4.2, 4.2, 4.1], "the_whole_molecule": {"vibrations": "estimated", "entropy_of_adsorption_J_per_mol_K_at_400_C_and_1_bar": -214, "desorption": {"log10_prefactor_per_second_at_400_C": 19.1, "arrhenius_activation_energy_eV_at_400_C": {"r²SCAN+rVV10": 3.68, "rev-vdW-DF2": 3.01, "optB88-vdW": 3.25}, "log10_rate_constant_per_second": {"r²SCAN+rVV10": [-16.3, -8.4, -3.4], "rev-vdW-DF2": [-9.9, -3.4, 0.7], "optB88-vdW": [-12.2, -5.2, -0.8], "spread": [6.4, 5.0, 4.1]}}, "log10_share_of_sites_taken_if_it_did_not_react": {"r²SCAN+rVV10": [0.0, 0.0, 0.0], "rev-vdW-DF2": [0.0, 0.0, 0.0], "optB88-vdW": [0.0, 0.0, 0.0], "spread": [0.0, 0.0, 0.0]}}, "reactions": [{"equation": "[C₄H₄N]* + MoO₂Cl₂ → Cl* + [C₄H₄N]MoO₂Cl*, where the inhibitor's group is in square brackets", "note": "A constrained structure stands in for its transition state, so its rate is rough. By r²SCAN+rVV10 at 250 °C its product mostly falls back, so its rate rests on the assumed further step, and would be higher if that is quicker.", "vibrations": "estimated", "log10_rate_of_first_reaching_its_product_per_site_per_second": {"r²SCAN+rVV10": [4.2, 4.2, 4.1], "rev-vdW-DF2": [4.2, 4.2, 4.1], "optB88-vdW": [4.2, 4.2, 4.1], "spread": [0.0, 0.0, 0.0]}, "log10_rate_per_site_per_second": {"r²SCAN+rVV10": [0.5, 0.4, 0.3], "rev-vdW-DF2": [0.5, 0.4, 0.3], "optB88-vdW": [0.4, 0.3, 0.3], "spread": [0.1, 0.1, 0.0]}}]}}, "run_times": ["annealing of the layer with the learned potential PET-MAD and D3(BJ), 2 runs (214 to 223 atoms): 615 to 1,005 s each on 16 vCPUs (AMD EPYC, Intel Xeon).", "search for the precursor's poses on the layer with the learned potential PET-MAD and D3(BJ), 2 runs (219 to 228 atoms): 1,286 to 1,800 s each on 16 vCPUs (AMD EPYC).", "search for the precursor's reaction in the layer with the learned potential PET-MAD and D3(BJ), 4 runs (219 to 228 atoms): 2,633 to 3,590 s each on 16 vCPUs (AMD EPYC, Intel Xeon).", "r²SCAN+rVV10 relaxation of a molecule in the DFT code, with the learned potential PET-MAD choosing the steps (5 atoms): 22 s on 8 vCPUs (AMD EPYC).", "r²SCAN+rVV10 single point of a molecule in the DFT code, with a search for lower electronic states (5 atoms): 33 s on 8 vCPUs (AMD EPYC).", "r²SCAN+rVV10 relaxation, with the learned potential PET-MAD choosing the steps, 13 runs (214 to 228 atoms): 87 to 3,966 s each on 16 vCPUs (AMD EPYC, Intel Xeon).", "anneals by molecular dynamics, and relaxations with a learned potential, and not DFT, 5 runs (219 to 228 atoms): 164 to 209 s each on one shared H100.", "r²SCAN+rVV10 single point, with a search for lower electronic states, 8 runs (214 to 228 atoms): 958 to 4,852 s each on 16 vCPUs (AMD EPYC, Intel Xeon).", "r²SCAN+rVV10 relaxation, with the learned potential PET-MAD choosing the steps, 4 runs (219 to 228 atoms): 1,219 to 1,664 s each on 32 vCPUs (Intel Xeon).", "r²SCAN+rVV10 single point, with a search for lower electronic states, 6 runs (219 to 228 atoms): 452 to 1,552 s each on 32 vCPUs (AMD EPYC, Intel Xeon).", "r²SCAN+rVV10 search for a saddle in the DFT code, with the learned potential PET-MAD choosing the steps, 2 runs (228 atoms): 936 to 3,978 s each on 16 vCPUs (AMD EPYC).", "r²SCAN+rVV10 search for a saddle in the DFT code, with the learned potential PET-MAD choosing the steps (228 atoms): 2,464 s on 32 vCPUs (AMD EPYC).", "rev-vdW-DF2 single point, with a search for lower electronic states, 2 runs (214 to 223 atoms): 345 to 847 s each on 16 vCPUs (AMD EPYC, Intel Xeon).", "optB88-vdW single point, with a search for lower electronic states, 2 runs (214 to 223 atoms): 373 to 389 s each on 16 vCPUs (AMD EPYC).", "rev-vdW-DF2 single point of a molecule in the DFT code, with a search for lower electronic states (5 atoms): 16 s on 8 vCPUs (AMD EPYC).", "optB88-vdW single point of a molecule in the DFT code, with a search for lower electronic states (5 atoms): 15 s on 8 vCPUs (AMD EPYC).", "rev-vdW-DF2 single point, with a search for lower electronic states, 6 runs (219 to 228 atoms): 240 to 897 s each on 32 vCPUs (AMD EPYC, Intel Xeon).", "optB88-vdW single point, with a search for lower electronic states, 6 runs (219 to 228 atoms): 242 to 474 s each on 32 vCPUs (AMD EPYC, Intel Xeon).", "r²SCAN+rVV10 held relaxation, with the learned potential PET-MAD choosing the steps, 2 runs (219 atoms): 928 to 2,882 s each on 16 vCPUs (AMD EPYC, Intel Xeon).", "r²SCAN+rVV10 held relaxation, with the learned potential PET-MAD choosing the steps (219 atoms): 544 s on 32 vCPUs (AMD EPYC)."]}